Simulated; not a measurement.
{"formula": "Ag2MgPdF6", "space_group": "C2/m", "property": "lattice thermal conductivity", "of": {"temperature_K": 300}, "method": {"name": "harmonic phonons by finite displacements in r²SCAN", "program": "Our DFT code for the forces and phonopy 4.13 for the interpolation, with our own scripts for the force constants and sums", "known_error": "In our tests of r²SCAN, 11 of 136 crystals with a measured structure had an imaginary mode, and in 7 crystals whose lowest mode was at 20i to 73i cm⁻¹, VASP's lay within 9 cm⁻¹ of it."}, "notes": ["Wavevectors q are in the reciprocal axes of the conventional cell.", "The remaining notes are on the crystal's structure and ground state.", "r²SCAN puts Cu's and Ag's filled d levels too high, so such a compound's gap is typically 1 to 2 eV too narrow, and can close."], "caution": "Some of these results are doubtful; see the notes after them.", "values": {"conductivity_W_per_m_K": null}, "structure": {"cell": {"a": 10.553, "b": 5.428, "c": 4.789, "beta": 106.04}, "sites": [["Ag", "4i", 0.282, 0, 0.7692], ["Mg", "2a", 0, 0, 0], ["Pd", "2d", 0, 0.5, 0.5], ["F", "4i", 0.1695, 0, 0.2862], ["F", "8j", 0.0799, 0.2562, 0.8008]], "relaxed_in": "r²SCAN", "starting_structure": "a calculated one from the Alexandria database"}, "ground_state": {"method": "r²SCAN", "program": "our DFT code", "energy_above_hull_meV_per_atom": 29, "magnetic_order": "none"}, "notes_on_the_results": {"notes": ["No conductivity was calculated, since the Boltzmann equation needs every phonon to be real.", "There are imaginary modes at 2 of the 6 wavevectors that were calculated. The lowest calculated mode is 33i cm⁻¹ at the zone-boundary point q = (1, 0, 0). It has 60% of its kinetic energy on Ag and 40% on F, and moves the atoms mostly along b. F moves furthest. So the crystal would distort at 0 K, unless zero-point motion prevents it. Heat can make such a structure stable, which harmonic phonons can't show."]}, "run_times": {"this_property": ["Our DFT code, r²SCAN single point, 23 runs (10 atoms, 192 k-points): 17 to 45 s each on 4 vCPUs (AMD EPYC), summing to 11 min.", "Our DFT code, r²SCAN single point, 62 runs (20 atoms, 96 k-points): 14 to 24 s each on 16 vCPUs (AMD EPYC), summing to 18 min.", "Our DFT code, r²SCAN DFPT permittivity and Born charges with their ground state (10 atoms, 120 k-points, further k-points of its own for the field's response): 17 s on 16 vCPUs (AMD EPYC).", "phonopy, phonon spectrum and thermal properties from given force constants (10 atoms): 5 s on 4 vCPUs (AMD EPYC).", "phonopy, phonon density of states from given force constants (10 atoms): 2 s on 4 vCPUs (AMD EPYC).", "Together these used 5.6 vCPU-hours."]}}